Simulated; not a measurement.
{"series": "Quadrupole couplings: oxygen vacancies in amorphous InGaZnO₄", "what_changes": "the rate at which its melt was cooled, of whose effect the cells' later ageing undoes a part", "about": "These values are gathered from the members' own records, and the series may have further members that aren't given here. A pair of members is compared in the methods that have both. The methods disagree on it if two put it in opposite orders, each by more than any stated margin, and it's otherwise too close to tell if one is within that margin. Signs are counted likewise. A percentage is null where the mean size is within the margin. Agreement between methods doesn't show that they're right.", "quantities": [{"quantity": "the mean over a film of the size of ¹¹⁵In's C_Q at a metal with a share of the trapped electrons at charge 0, in MHz", "methods_and_checks": ["Plane-wave PAW DFT in VASP 6.6.1, with the potentials In_d, Ga_d_GW, Zn, O and H, at 450 eV, in a periodic amorphous cell of about 72 metal atoms, made self-consistent at the one k-point (¼, ¼, ¼). Each run begins with a rough one in PBEsol, which in a charged cell gives a BRMIX warning, as it starts from neutral atoms. Every run is a single point at a structure that r²SCAN relaxed in our DFT code, in a cell that a learned potential had quenched. A defect's structure is a minimum from a search about one site. It needn't be the lowest there, nor its charge the stable one. The cell has one defect for about 100 O, and a uniform background cancels any charge. Its O are matched to the perfect film's by the least movement, which also names any vacant site, and a distance from the defect is from the nearest of that site and its H. r²SCAN and LAK are meta-GGAs, and HSE06 is a screened hybrid. A quadrupole coupling, as NMR sees it, is C_Q = eQV_zz/h, where V_zz is the largest principal value in size of the electric field gradient at the nucleus, with the atoms at rest and no spin. η is that tensor's asymmetry, from 0 to 1, and near 1 the sign of C_Q means little. Q is 2.85783 for ²H, −25.58 for ¹⁷O, 772 for ¹¹⁵In, 107 for ⁷¹Ga and 122 for ⁶⁷Zn, in mb (Pyykkö, Mol. Phys. 116, 1328, 2018), the last good to 8%. The cores are frozen, so their polarisation is left out. The atoms described are any H, any hydroxyl's O, the nearest metal to any H on metal and, where electrons are trapped, the nearby metal or pair of metals whose spheres gain most s electrons in r²SCAN. Beside an H, those must also match the metals that hold the electrons in our DFT code. If that leaves no O or no metal, the most changed one is added, which is that within 4 Å whose 1s level the defect moves most, up or down. In, Ga and Zn count as bonded to O within 2.65, 2.35 and 2.5 Å, and to H within 2.45, 2.2 and 2.25, and H to O within 1.3. Against PySCF's r²SCAN with all electrons in 11 small molecules, the gradients at In, Ga and Zn were on average 10 to 12% too small with the usual potentials, and 2 to 4% with semicore ones, which free the next s and p shells. With either they were about 4% too small at O, and 3% too large at H. In four cells of amorphous InGaZnO₄, semicore potentials raised In's by 10%, Ga's by 9% and Zn's by 4%. No value here is corrected for that. In five defects' cells with the usual potentials, a cutoff of 600 eV or four k-points moved an element's in r²SCAN by under 1% on average. No larger cell was tried, and no second code has repeated a film. Against seven measured couplings of Zn, Ga and O in crystalline oxides and hydroxides, r²SCAN's median miss was 20%, which misses our bar of 15%, LAK's 20% and HSE06's 18%. r²SCAN's were 20 to 26% too small at three Ga, 43% at the one Zn, and up to 17% too large at three O. With semicore potentials, which we tried afterwards, its median miss was 18%. We found none at In or H, or in a film. Sites with no such form, which can be most of them, give no value. Two sites that lead to one form count once, and a quantity is over those that have it in all its methods. The methods share their atoms, so they can agree on a difference that is only the sample's scatter."], "members": [{"member": "cooled at 3 K/ps", "note": "Over 22 values, with a standard error of about 23. In 3, the form leaves a lasting rearrangement of the film. In 3, the form is shallow in r²SCAN, and may ionise in a larger cell.", "r²SCAN": 261.0, "LAK": 267.0, "HSE06": 278.0}, {"member": "cooled at 10 K/ps", "note": "Over 50 values, with a standard error of about 14. In 3, the form is shallow in r²SCAN, and may ionise in a larger cell. In 3, the form leaves a lasting rearrangement of the film.", "r²SCAN": 247.0, "LAK": 254.0, "HSE06": 264.0}, {"member": "cooled at 270 K/ps", "note": "Over 28 values, with a standard error of about 16. In 6, the form relaxes to another structure in HSE06. In 5, the form leaves a lasting rearrangement of the film.", "r²SCAN": 242.0, "LAK": 245.0, "HSE06": 258.0}], "agreement": {"margin": 33.0, "all methods": {"on_each_member's_sign": {"agree": 3, "disagree": 0}, "on_each_pair's_order": {"agree": 0, "disagree": 0, "too_close_to_tell": 3}}, "LAK against r²SCAN": {"on_each_member's_sign": {"agree": 3, "disagree": 0}, "on_each_pair's_order": {"agree": 0, "disagree": 0, "too_close_to_tell": 3}, "mean_difference": 5.33, "mean_absolute_difference_as_percent_of_the_mean_size": 2.1, "mean_absolute_difference_in_changes_between_members_as_percent_of_their_mean_size": null}, "HSE06 against r²SCAN": {"on_each_member's_sign": {"agree": 3, "disagree": 0}, "on_each_pair's_order": {"agree": 0, "disagree": 0, "too_close_to_tell": 3}, "mean_difference": 16.7, "mean_absolute_difference_as_percent_of_the_mean_size": 6.7, "mean_absolute_difference_in_changes_between_members_as_percent_of_their_mean_size": null}}}, {"quantity": "the mean over a film of the size of ¹¹⁵In's C_Q at the most changed metal within 4 Å at charge +2, in MHz", "methods_and_checks": ["Plane-wave PAW DFT in VASP 6.6.1, with the potentials In_d, Ga_d_GW, Zn, O and H, at 450 eV, in a periodic amorphous cell of about 72 metal atoms, made self-consistent at the one k-point (¼, ¼, ¼). Each run begins with a rough one in PBEsol, which in a charged cell gives a BRMIX warning, as it starts from neutral atoms. Every run is a single point at a structure that r²SCAN relaxed in our DFT code, in a cell that a learned potential had quenched. A defect's structure is a minimum from a search about one site. It needn't be the lowest there, nor its charge the stable one. The cell has one defect for about 100 O, and a uniform background cancels any charge. Its O are matched to the perfect film's by the least movement, which also names any vacant site, and a distance from the defect is from the nearest of that site and its H. r²SCAN and LAK are meta-GGAs, and HSE06 is a screened hybrid. A quadrupole coupling, as NMR sees it, is C_Q = eQV_zz/h, where V_zz is the largest principal value in size of the electric field gradient at the nucleus, with the atoms at rest and no spin. η is that tensor's asymmetry, from 0 to 1, and near 1 the sign of C_Q means little. Q is 2.85783 for ²H, −25.58 for ¹⁷O, 772 for ¹¹⁵In, 107 for ⁷¹Ga and 122 for ⁶⁷Zn, in mb (Pyykkö, Mol. Phys. 116, 1328, 2018), the last good to 8%. The cores are frozen, so their polarisation is left out. The atoms described are any H, any hydroxyl's O, the nearest metal to any H on metal and, where electrons are trapped, the nearby metal or pair of metals whose spheres gain most s electrons in r²SCAN. Beside an H, those must also match the metals that hold the electrons in our DFT code. If that leaves no O or no metal, the most changed one is added, which is that within 4 Å whose 1s level the defect moves most, up or down. In, Ga and Zn count as bonded to O within 2.65, 2.35 and 2.5 Å, and to H within 2.45, 2.2 and 2.25, and H to O within 1.3. Against PySCF's r²SCAN with all electrons in 11 small molecules, the gradients at In, Ga and Zn were on average 10 to 12% too small with the usual potentials, and 2 to 4% with semicore ones, which free the next s and p shells. With either they were about 4% too small at O, and 3% too large at H. In four cells of amorphous InGaZnO₄, semicore potentials raised In's by 10%, Ga's by 9% and Zn's by 4%. No value here is corrected for that. In five defects' cells with the usual potentials, a cutoff of 600 eV or four k-points moved an element's in r²SCAN by under 1% on average. No larger cell was tried, and no second code has repeated a film. Against seven measured couplings of Zn, Ga and O in crystalline oxides and hydroxides, r²SCAN's median miss was 20%, which misses our bar of 15%, LAK's 20% and HSE06's 18%. r²SCAN's were 20 to 26% too small at three Ga, 43% at the one Zn, and up to 17% too large at three O. With semicore potentials, which we tried afterwards, its median miss was 18%. We found none at In or H, or in a film. Sites with no such form, which can be most of them, give no value. Two sites that lead to one form count once, and a quantity is over those that have it in all its methods. The methods share their atoms, so they can agree on a difference that is only the sample's scatter."], "members": [{"member": "cooled at 3 K/ps", "note": "Over 15 values, with a standard error of about 30. In 6, the form leaves a lasting rearrangement of the film. In 2, the form lies over another that a wider search found at its site.", "r²SCAN": 267.0, "LAK": 264.0, "HSE06": 282.0}, {"member": "cooled at 10 K/ps", "note": "Over 24 values, with a standard error of about 17. In 5, the form leaves a lasting rearrangement of the film. In 3, the form lies over another that a wider search found at its site.", "r²SCAN": 254.0, "LAK": 250.0, "HSE06": 270.0}, {"member": "cooled at 270 K/ps", "note": "Over 14 values, with a standard error of about 27. In 4, the form leaves a lasting rearrangement of the film. In 3, the form relaxes to another structure in HSE06. In 1, the form lies over another that a wider search found at its site.", "r²SCAN": 289.0, "LAK": 285.0, "HSE06": 307.0}], "agreement": {"margin": 42.0, "all methods": {"on_each_member's_sign": {"agree": 3, "disagree": 0}, "on_each_pair's_order": {"agree": 0, "disagree": 0, "too_close_to_tell": 3}}, "LAK against r²SCAN": {"on_each_member's_sign": {"agree": 3, "disagree": 0}, "on_each_pair's_order": {"agree": 0, "disagree": 0, "too_close_to_tell": 3}, "mean_difference": -3.67, "mean_absolute_difference_as_percent_of_the_mean_size": 1.4, "mean_absolute_difference_in_changes_between_members_as_percent_of_their_mean_size": null}, "HSE06 against r²SCAN": {"on_each_member's_sign": {"agree": 3, "disagree": 0}, "on_each_pair's_order": {"agree": 0, "disagree": 0, "too_close_to_tell": 3}, "mean_difference": 16.3, "mean_absolute_difference_as_percent_of_the_mean_size": 6.0, "mean_absolute_difference_in_changes_between_members_as_percent_of_their_mean_size": null}}}, {"quantity": "the mean over a film of the size of ¹⁷O's C_Q at the most changed O within 4 Å at charge +2, in MHz", "methods_and_checks": ["Plane-wave PAW DFT in VASP 6.6.1, with the potentials In_d, Ga_d_GW, Zn, O and H, at 450 eV, in a periodic amorphous cell of about 72 metal atoms, made self-consistent at the one k-point (¼, ¼, ¼). Each run begins with a rough one in PBEsol, which in a charged cell gives a BRMIX warning, as it starts from neutral atoms. Every run is a single point at a structure that r²SCAN relaxed in our DFT code, in a cell that a learned potential had quenched. A defect's structure is a minimum from a search about one site. It needn't be the lowest there, nor its charge the stable one. The cell has one defect for about 100 O, and a uniform background cancels any charge. Its O are matched to the perfect film's by the least movement, which also names any vacant site, and a distance from the defect is from the nearest of that site and its H. r²SCAN and LAK are meta-GGAs, and HSE06 is a screened hybrid. A quadrupole coupling, as NMR sees it, is C_Q = eQV_zz/h, where V_zz is the largest principal value in size of the electric field gradient at the nucleus, with the atoms at rest and no spin. η is that tensor's asymmetry, from 0 to 1, and near 1 the sign of C_Q means little. Q is 2.85783 for ²H, −25.58 for ¹⁷O, 772 for ¹¹⁵In, 107 for ⁷¹Ga and 122 for ⁶⁷Zn, in mb (Pyykkö, Mol. Phys. 116, 1328, 2018), the last good to 8%. The cores are frozen, so their polarisation is left out. The atoms described are any H, any hydroxyl's O, the nearest metal to any H on metal and, where electrons are trapped, the nearby metal or pair of metals whose spheres gain most s electrons in r²SCAN. Beside an H, those must also match the metals that hold the electrons in our DFT code. If that leaves no O or no metal, the most changed one is added, which is that within 4 Å whose 1s level the defect moves most, up or down. In, Ga and Zn count as bonded to O within 2.65, 2.35 and 2.5 Å, and to H within 2.45, 2.2 and 2.25, and H to O within 1.3. Against PySCF's r²SCAN with all electrons in 11 small molecules, the gradients at In, Ga and Zn were on average 10 to 12% too small with the usual potentials, and 2 to 4% with semicore ones, which free the next s and p shells. With either they were about 4% too small at O, and 3% too large at H. In four cells of amorphous InGaZnO₄, semicore potentials raised In's by 10%, Ga's by 9% and Zn's by 4%. No value here is corrected for that. In five defects' cells with the usual potentials, a cutoff of 600 eV or four k-points moved an element's in r²SCAN by under 1% on average. No larger cell was tried, and no second code has repeated a film. Against seven measured couplings of Zn, Ga and O in crystalline oxides and hydroxides, r²SCAN's median miss was 20%, which misses our bar of 15%, LAK's 20% and HSE06's 18%. r²SCAN's were 20 to 26% too small at three Ga, 43% at the one Zn, and up to 17% too large at three O. With semicore potentials, which we tried afterwards, its median miss was 18%. We found none at In or H, or in a film. Sites with no such form, which can be most of them, give no value. Two sites that lead to one form count once, and a quantity is over those that have it in all its methods. The methods share their atoms, so they can agree on a difference that is only the sample's scatter."], "members": [{"member": "cooled at 3 K/ps", "note": "Over 38 values, with a standard error of about 0.22. In 16, the form leaves a lasting rearrangement of the film. In 14, the form lies over another that a wider search found at its site. In 1, the form relaxes to another structure in HSE06.", "r²SCAN": 3.8, "LAK": 3.6, "HSE06": 3.93}, {"member": "cooled at 10 K/ps", "note": "Over 71 values, with a standard error of about 0.17. In 12, the form lies over another that a wider search found at its site. In 19, the form leaves a lasting rearrangement of the film.", "r²SCAN": 3.71, "LAK": 3.49, "HSE06": 3.86}, {"member": "cooled at 270 K/ps", "note": "Over 34 values, with a standard error of about 0.30. In 15, the form leaves a lasting rearrangement of the film. In 3, the form relaxes to another structure in HSE06. In 4, the form lies over another that a wider search found at its site.", "r²SCAN": 3.99, "LAK": 3.74, "HSE06": 4.15}], "agreement": {"margin": 0.42, "all methods": {"on_each_member's_sign": {"agree": 3, "disagree": 0}, "on_each_pair's_order": {"agree": 0, "disagree": 0, "too_close_to_tell": 3}}, "LAK against r²SCAN": {"on_each_member's_sign": {"agree": 3, "disagree": 0}, "on_each_pair's_order": {"agree": 0, "disagree": 0, "too_close_to_tell": 3}, "mean_difference": -0.223, "mean_absolute_difference_as_percent_of_the_mean_size": 5.8, "mean_absolute_difference_in_changes_between_members_as_percent_of_their_mean_size": null}, "HSE06 against r²SCAN": {"on_each_member's_sign": {"agree": 3, "disagree": 0}, "on_each_pair's_order": {"agree": 0, "disagree": 0, "too_close_to_tell": 3}, "mean_difference": 0.147, "mean_absolute_difference_as_percent_of_the_mean_size": 3.8, "mean_absolute_difference_in_changes_between_members_as_percent_of_their_mean_size": null}}}, {"quantity": "the mean over a film of the size of ¹⁷O's C_Q at the most changed O within 4 Å at charge 0, in MHz", "methods_and_checks": ["Plane-wave PAW DFT in VASP 6.6.1, with the potentials In_d, Ga_d_GW, Zn, O and H, at 450 eV, in a periodic amorphous cell of about 72 metal atoms, made self-consistent at the one k-point (¼, ¼, ¼). Each run begins with a rough one in PBEsol, which in a charged cell gives a BRMIX warning, as it starts from neutral atoms. Every run is a single point at a structure that r²SCAN relaxed in our DFT code, in a cell that a learned potential had quenched. A defect's structure is a minimum from a search about one site. It needn't be the lowest there, nor its charge the stable one. The cell has one defect for about 100 O, and a uniform background cancels any charge. Its O are matched to the perfect film's by the least movement, which also names any vacant site, and a distance from the defect is from the nearest of that site and its H. r²SCAN and LAK are meta-GGAs, and HSE06 is a screened hybrid. A quadrupole coupling, as NMR sees it, is C_Q = eQV_zz/h, where V_zz is the largest principal value in size of the electric field gradient at the nucleus, with the atoms at rest and no spin. η is that tensor's asymmetry, from 0 to 1, and near 1 the sign of C_Q means little. Q is 2.85783 for ²H, −25.58 for ¹⁷O, 772 for ¹¹⁵In, 107 for ⁷¹Ga and 122 for ⁶⁷Zn, in mb (Pyykkö, Mol. Phys. 116, 1328, 2018), the last good to 8%. The cores are frozen, so their polarisation is left out. The atoms described are any H, any hydroxyl's O, the nearest metal to any H on metal and, where electrons are trapped, the nearby metal or pair of metals whose spheres gain most s electrons in r²SCAN. Beside an H, those must also match the metals that hold the electrons in our DFT code. If that leaves no O or no metal, the most changed one is added, which is that within 4 Å whose 1s level the defect moves most, up or down. In, Ga and Zn count as bonded to O within 2.65, 2.35 and 2.5 Å, and to H within 2.45, 2.2 and 2.25, and H to O within 1.3. Against PySCF's r²SCAN with all electrons in 11 small molecules, the gradients at In, Ga and Zn were on average 10 to 12% too small with the usual potentials, and 2 to 4% with semicore ones, which free the next s and p shells. With either they were about 4% too small at O, and 3% too large at H. In four cells of amorphous InGaZnO₄, semicore potentials raised In's by 10%, Ga's by 9% and Zn's by 4%. No value here is corrected for that. In five defects' cells with the usual potentials, a cutoff of 600 eV or four k-points moved an element's in r²SCAN by under 1% on average. No larger cell was tried, and no second code has repeated a film. Against seven measured couplings of Zn, Ga and O in crystalline oxides and hydroxides, r²SCAN's median miss was 20%, which misses our bar of 15%, LAK's 20% and HSE06's 18%. r²SCAN's were 20 to 26% too small at three Ga, 43% at the one Zn, and up to 17% too large at three O. With semicore potentials, which we tried afterwards, its median miss was 18%. We found none at In or H, or in a film. Sites with no such form, which can be most of them, give no value. Two sites that lead to one form count once, and a quantity is over those that have it in all its methods. The methods share their atoms, so they can agree on a difference that is only the sample's scatter."], "members": [{"member": "cooled at 3 K/ps", "note": "Over 31 values, with a standard error of about 0.21. In 3, the form leaves a lasting rearrangement of the film. In 2, the form is shallow in r²SCAN, and may ionise in a larger cell.", "r²SCAN": 3.93, "LAK": 3.7, "HSE06": 4.09}, {"member": "cooled at 10 K/ps", "note": "Over 64 values, with a standard error of about 0.16. In 6, the form is shallow in r²SCAN, and may ionise in a larger cell. In 7, the form leaves a lasting rearrangement of the film.", "r²SCAN": 3.59, "LAK": 3.37, "HSE06": 3.73}, {"member": "cooled at 270 K/ps", "note": "Over 32 values, with a standard error of about 0.24. In 8, the form leaves a lasting rearrangement of the film. In 5, the form relaxes to another structure in HSE06. In 1, the form is shallow in r²SCAN, and may ionise in a larger cell.", "r²SCAN": 3.65, "LAK": 3.41, "HSE06": 3.82}], "agreement": {"margin": 0.34, "all methods": {"on_each_member's_sign": {"agree": 3, "disagree": 0}, "on_each_pair's_order": {"agree": 0, "disagree": 0, "too_close_to_tell": 3}}, "LAK against r²SCAN": {"on_each_member's_sign": {"agree": 3, "disagree": 0}, "on_each_pair's_order": {"agree": 0, "disagree": 0, "too_close_to_tell": 3}, "mean_difference": -0.23, "mean_absolute_difference_as_percent_of_the_mean_size": 6.2, "mean_absolute_difference_in_changes_between_members_as_percent_of_their_mean_size": null}, "HSE06 against r²SCAN": {"on_each_member's_sign": {"agree": 3, "disagree": 0}, "on_each_pair's_order": {"agree": 0, "disagree": 0, "too_close_to_tell": 3}, "mean_difference": 0.157, "mean_absolute_difference_as_percent_of_the_mean_size": 4.2, "mean_absolute_difference_in_changes_between_members_as_percent_of_their_mean_size": null}}}, {"quantity": "the mean over a film of the size of ⁶⁷Zn's C_Q at a metal with a share of the trapped electrons at charge 0, in MHz", "methods_and_checks": ["Plane-wave PAW DFT in VASP 6.6.1, with the potentials In_d, Ga_d_GW, Zn, O and H, at 450 eV, in a periodic amorphous cell of about 72 metal atoms, made self-consistent at the one k-point (¼, ¼, ¼). Each run begins with a rough one in PBEsol, which in a charged cell gives a BRMIX warning, as it starts from neutral atoms. Every run is a single point at a structure that r²SCAN relaxed in our DFT code, in a cell that a learned potential had quenched. A defect's structure is a minimum from a search about one site. It needn't be the lowest there, nor its charge the stable one. The cell has one defect for about 100 O, and a uniform background cancels any charge. Its O are matched to the perfect film's by the least movement, which also names any vacant site, and a distance from the defect is from the nearest of that site and its H. r²SCAN and LAK are meta-GGAs, and HSE06 is a screened hybrid. A quadrupole coupling, as NMR sees it, is C_Q = eQV_zz/h, where V_zz is the largest principal value in size of the electric field gradient at the nucleus, with the atoms at rest and no spin. η is that tensor's asymmetry, from 0 to 1, and near 1 the sign of C_Q means little. Q is 2.85783 for ²H, −25.58 for ¹⁷O, 772 for ¹¹⁵In, 107 for ⁷¹Ga and 122 for ⁶⁷Zn, in mb (Pyykkö, Mol. Phys. 116, 1328, 2018), the last good to 8%. The cores are frozen, so their polarisation is left out. The atoms described are any H, any hydroxyl's O, the nearest metal to any H on metal and, where electrons are trapped, the nearby metal or pair of metals whose spheres gain most s electrons in r²SCAN. Beside an H, those must also match the metals that hold the electrons in our DFT code. If that leaves no O or no metal, the most changed one is added, which is that within 4 Å whose 1s level the defect moves most, up or down. In, Ga and Zn count as bonded to O within 2.65, 2.35 and 2.5 Å, and to H within 2.45, 2.2 and 2.25, and H to O within 1.3. Against PySCF's r²SCAN with all electrons in 11 small molecules, the gradients at In, Ga and Zn were on average 10 to 12% too small with the usual potentials, and 2 to 4% with semicore ones, which free the next s and p shells. With either they were about 4% too small at O, and 3% too large at H. In four cells of amorphous InGaZnO₄, semicore potentials raised In's by 10%, Ga's by 9% and Zn's by 4%. No value here is corrected for that. In five defects' cells with the usual potentials, a cutoff of 600 eV or four k-points moved an element's in r²SCAN by under 1% on average. No larger cell was tried, and no second code has repeated a film. Against seven measured couplings of Zn, Ga and O in crystalline oxides and hydroxides, r²SCAN's median miss was 20%, which misses our bar of 15%, LAK's 20% and HSE06's 18%. r²SCAN's were 20 to 26% too small at three Ga, 43% at the one Zn, and up to 17% too large at three O. With semicore potentials, which we tried afterwards, its median miss was 18%. We found none at In or H, or in a film. Sites with no such form, which can be most of them, give no value. Two sites that lead to one form count once, and a quantity is over those that have it in all its methods. The methods share their atoms, so they can agree on a difference that is only the sample's scatter."], "members": [{"member": "cooled at 3 K/ps", "note": "Over 11 values, with a standard error of about 1.3. In 2, the form leaves a lasting rearrangement of the film. In 1, the form is shallow in r²SCAN, and may ionise in a larger cell.", "r²SCAN": 16.2, "LAK": 16.6, "HSE06": 16.9}, {"member": "cooled at 10 K/ps", "note": "Over 22 values, with a standard error of about 1.9. In 2, the form is shallow in r²SCAN, and may ionise in a larger cell. In 6, the form leaves a lasting rearrangement of the film.", "r²SCAN": 20.1, "LAK": 20.7, "HSE06": 20.9}, {"member": "cooled at 270 K/ps", "note": "Over 11 values, with a standard error of about 3.8. In 3, the form leaves a lasting rearrangement of the film. In 2, the form relaxes to another structure in HSE06.", "r²SCAN": 25.1, "LAK": 25.9, "HSE06": 26.1}], "agreement": {"margin": 5.4, "all methods": {"on_each_member's_sign": {"agree": 3, "disagree": 0}, "on_each_pair's_order": {"agree": 1, "disagree": 0, "too_close_to_tell": 2}}, "LAK against r²SCAN": {"on_each_member's_sign": {"agree": 3, "disagree": 0}, "on_each_pair's_order": {"agree": 1, "disagree": 0, "too_close_to_tell": 2}, "mean_difference": 0.6, "mean_absolute_difference_as_percent_of_the_mean_size": 2.9, "mean_absolute_difference_in_changes_between_members_as_percent_of_their_mean_size": 4.5}, "HSE06 against r²SCAN": {"on_each_member's_sign": {"agree": 3, "disagree": 0}, "on_each_pair's_order": {"agree": 1, "disagree": 0, "too_close_to_tell": 2}, "mean_difference": 0.833, "mean_absolute_difference_as_percent_of_the_mean_size": 4.1, "mean_absolute_difference_in_changes_between_members_as_percent_of_their_mean_size": 3.4}}}, {"quantity": "the mean over a film of the size of ⁶⁷Zn's C_Q at the most changed metal within 4 Å at charge +2, in MHz", "methods_and_checks": ["Plane-wave PAW DFT in VASP 6.6.1, with the potentials In_d, Ga_d_GW, Zn, O and H, at 450 eV, in a periodic amorphous cell of about 72 metal atoms, made self-consistent at the one k-point (¼, ¼, ¼). Each run begins with a rough one in PBEsol, which in a charged cell gives a BRMIX warning, as it starts from neutral atoms. Every run is a single point at a structure that r²SCAN relaxed in our DFT code, in a cell that a learned potential had quenched. A defect's structure is a minimum from a search about one site. It needn't be the lowest there, nor its charge the stable one. The cell has one defect for about 100 O, and a uniform background cancels any charge. Its O are matched to the perfect film's by the least movement, which also names any vacant site, and a distance from the defect is from the nearest of that site and its H. r²SCAN and LAK are meta-GGAs, and HSE06 is a screened hybrid. A quadrupole coupling, as NMR sees it, is C_Q = eQV_zz/h, where V_zz is the largest principal value in size of the electric field gradient at the nucleus, with the atoms at rest and no spin. η is that tensor's asymmetry, from 0 to 1, and near 1 the sign of C_Q means little. Q is 2.85783 for ²H, −25.58 for ¹⁷O, 772 for ¹¹⁵In, 107 for ⁷¹Ga and 122 for ⁶⁷Zn, in mb (Pyykkö, Mol. Phys. 116, 1328, 2018), the last good to 8%. The cores are frozen, so their polarisation is left out. The atoms described are any H, any hydroxyl's O, the nearest metal to any H on metal and, where electrons are trapped, the nearby metal or pair of metals whose spheres gain most s electrons in r²SCAN. Beside an H, those must also match the metals that hold the electrons in our DFT code. If that leaves no O or no metal, the most changed one is added, which is that within 4 Å whose 1s level the defect moves most, up or down. In, Ga and Zn count as bonded to O within 2.65, 2.35 and 2.5 Å, and to H within 2.45, 2.2 and 2.25, and H to O within 1.3. Against PySCF's r²SCAN with all electrons in 11 small molecules, the gradients at In, Ga and Zn were on average 10 to 12% too small with the usual potentials, and 2 to 4% with semicore ones, which free the next s and p shells. With either they were about 4% too small at O, and 3% too large at H. In four cells of amorphous InGaZnO₄, semicore potentials raised In's by 10%, Ga's by 9% and Zn's by 4%. No value here is corrected for that. In five defects' cells with the usual potentials, a cutoff of 600 eV or four k-points moved an element's in r²SCAN by under 1% on average. No larger cell was tried, and no second code has repeated a film. Against seven measured couplings of Zn, Ga and O in crystalline oxides and hydroxides, r²SCAN's median miss was 20%, which misses our bar of 15%, LAK's 20% and HSE06's 18%. r²SCAN's were 20 to 26% too small at three Ga, 43% at the one Zn, and up to 17% too large at three O. With semicore potentials, which we tried afterwards, its median miss was 18%. We found none at In or H, or in a film. Sites with no such form, which can be most of them, give no value. Two sites that lead to one form count once, and a quantity is over those that have it in all its methods. The methods share their atoms, so they can agree on a difference that is only the sample's scatter."], "members": [{"member": "cooled at 3 K/ps", "note": "Over 12 values, with a standard error of about 3.7. In 5, the form lies over another that a wider search found at its site. In 3, the form leaves a lasting rearrangement of the film.", "r²SCAN": 36.8, "LAK": 37.3, "HSE06": 37.5}, {"member": "cooled at 10 K/ps", "note": "Over 36 values, with a standard error of about 2.4. In 8, the form lies over another that a wider search found at its site. In 9, the form leaves a lasting rearrangement of the film.", "r²SCAN": 35.9, "LAK": 36.5, "HSE06": 36.5}, {"member": "cooled at 270 K/ps", "note": "Over 12 values, with a standard error of about 4.1. In 6, the form leaves a lasting rearrangement of the film. In 2, the form lies over another that a wider search found at its site.", "r²SCAN": 38.8, "HSE06": 39.9}]}, {"quantity": "the mean over a film of the size of ⁷¹Ga's C_Q at a metal with a share of the trapped electrons at charge 0, in MHz", "methods_and_checks": ["Plane-wave PAW DFT in VASP 6.6.1, with the potentials In_d, Ga_d_GW, Zn, O and H, at 450 eV, in a periodic amorphous cell of about 72 metal atoms, made self-consistent at the one k-point (¼, ¼, ¼). Each run begins with a rough one in PBEsol, which in a charged cell gives a BRMIX warning, as it starts from neutral atoms. Every run is a single point at a structure that r²SCAN relaxed in our DFT code, in a cell that a learned potential had quenched. A defect's structure is a minimum from a search about one site. It needn't be the lowest there, nor its charge the stable one. The cell has one defect for about 100 O, and a uniform background cancels any charge. Its O are matched to the perfect film's by the least movement, which also names any vacant site, and a distance from the defect is from the nearest of that site and its H. r²SCAN and LAK are meta-GGAs, and HSE06 is a screened hybrid. A quadrupole coupling, as NMR sees it, is C_Q = eQV_zz/h, where V_zz is the largest principal value in size of the electric field gradient at the nucleus, with the atoms at rest and no spin. η is that tensor's asymmetry, from 0 to 1, and near 1 the sign of C_Q means little. Q is 2.85783 for ²H, −25.58 for ¹⁷O, 772 for ¹¹⁵In, 107 for ⁷¹Ga and 122 for ⁶⁷Zn, in mb (Pyykkö, Mol. Phys. 116, 1328, 2018), the last good to 8%. The cores are frozen, so their polarisation is left out. The atoms described are any H, any hydroxyl's O, the nearest metal to any H on metal and, where electrons are trapped, the nearby metal or pair of metals whose spheres gain most s electrons in r²SCAN. Beside an H, those must also match the metals that hold the electrons in our DFT code. If that leaves no O or no metal, the most changed one is added, which is that within 4 Å whose 1s level the defect moves most, up or down. In, Ga and Zn count as bonded to O within 2.65, 2.35 and 2.5 Å, and to H within 2.45, 2.2 and 2.25, and H to O within 1.3. Against PySCF's r²SCAN with all electrons in 11 small molecules, the gradients at In, Ga and Zn were on average 10 to 12% too small with the usual potentials, and 2 to 4% with semicore ones, which free the next s and p shells. With either they were about 4% too small at O, and 3% too large at H. In four cells of amorphous InGaZnO₄, semicore potentials raised In's by 10%, Ga's by 9% and Zn's by 4%. No value here is corrected for that. In five defects' cells with the usual potentials, a cutoff of 600 eV or four k-points moved an element's in r²SCAN by under 1% on average. No larger cell was tried, and no second code has repeated a film. Against seven measured couplings of Zn, Ga and O in crystalline oxides and hydroxides, r²SCAN's median miss was 20%, which misses our bar of 15%, LAK's 20% and HSE06's 18%. r²SCAN's were 20 to 26% too small at three Ga, 43% at the one Zn, and up to 17% too large at three O. With semicore potentials, which we tried afterwards, its median miss was 18%. We found none at In or H, or in a film. Sites with no such form, which can be most of them, give no value. Two sites that lead to one form count once, and a quantity is over those that have it in all its methods. The methods share their atoms, so they can agree on a difference that is only the sample's scatter."], "members": [{"member": "cooled at 3 K/ps", "note": "Over 20 values, with a standard error of about 2.0.", "r²SCAN": 21.1, "LAK": 22.1, "HSE06": 22.2}, {"member": "cooled at 10 K/ps", "note": "Over 36 values, with a standard error of about 1.1. In 5, the form leaves a lasting rearrangement of the film. In 3, the form is shallow in r²SCAN, and may ionise in a larger cell.", "r²SCAN": 18.0, "LAK": 19.0, "HSE06": 18.9}, {"member": "cooled at 270 K/ps", "note": "Over 19 values, with a standard error of about 1.5. In 6, the form leaves a lasting rearrangement of the film. In 1, the form relaxes to another structure in HSE06. In 1, the form is shallow in r²SCAN, and may ionise in a larger cell.", "r²SCAN": 19.2, "LAK": 20.1, "HSE06": 20.1}], "agreement": {"margin": 2.9, "all methods": {"on_each_member's_sign": {"agree": 3, "disagree": 0}, "on_each_pair's_order": {"agree": 1, "disagree": 0, "too_close_to_tell": 2}}, "LAK against r²SCAN": {"on_each_member's_sign": {"agree": 3, "disagree": 0}, "on_each_pair's_order": {"agree": 1, "disagree": 0, "too_close_to_tell": 2}, "mean_difference": 0.967, "mean_absolute_difference_as_percent_of_the_mean_size": 5.0, "mean_absolute_difference_in_changes_between_members_as_percent_of_their_mean_size": null}, "HSE06 against r²SCAN": {"on_each_member's_sign": {"agree": 3, "disagree": 0}, "on_each_pair's_order": {"agree": 1, "disagree": 0, "too_close_to_tell": 2}, "mean_difference": 0.967, "mean_absolute_difference_as_percent_of_the_mean_size": 5.0, "mean_absolute_difference_in_changes_between_members_as_percent_of_their_mean_size": null}}}, {"quantity": "the mean over a film of the size of ⁷¹Ga's C_Q at the most changed metal within 4 Å at charge +2, in MHz", "methods_and_checks": ["Plane-wave PAW DFT in VASP 6.6.1, with the potentials In_d, Ga_d_GW, Zn, O and H, at 450 eV, in a periodic amorphous cell of about 72 metal atoms, made self-consistent at the one k-point (¼, ¼, ¼). Each run begins with a rough one in PBEsol, which in a charged cell gives a BRMIX warning, as it starts from neutral atoms. Every run is a single point at a structure that r²SCAN relaxed in our DFT code, in a cell that a learned potential had quenched. A defect's structure is a minimum from a search about one site. It needn't be the lowest there, nor its charge the stable one. The cell has one defect for about 100 O, and a uniform background cancels any charge. Its O are matched to the perfect film's by the least movement, which also names any vacant site, and a distance from the defect is from the nearest of that site and its H. r²SCAN and LAK are meta-GGAs, and HSE06 is a screened hybrid. A quadrupole coupling, as NMR sees it, is C_Q = eQV_zz/h, where V_zz is the largest principal value in size of the electric field gradient at the nucleus, with the atoms at rest and no spin. η is that tensor's asymmetry, from 0 to 1, and near 1 the sign of C_Q means little. Q is 2.85783 for ²H, −25.58 for ¹⁷O, 772 for ¹¹⁵In, 107 for ⁷¹Ga and 122 for ⁶⁷Zn, in mb (Pyykkö, Mol. Phys. 116, 1328, 2018), the last good to 8%. The cores are frozen, so their polarisation is left out. The atoms described are any H, any hydroxyl's O, the nearest metal to any H on metal and, where electrons are trapped, the nearby metal or pair of metals whose spheres gain most s electrons in r²SCAN. Beside an H, those must also match the metals that hold the electrons in our DFT code. If that leaves no O or no metal, the most changed one is added, which is that within 4 Å whose 1s level the defect moves most, up or down. In, Ga and Zn count as bonded to O within 2.65, 2.35 and 2.5 Å, and to H within 2.45, 2.2 and 2.25, and H to O within 1.3. Against PySCF's r²SCAN with all electrons in 11 small molecules, the gradients at In, Ga and Zn were on average 10 to 12% too small with the usual potentials, and 2 to 4% with semicore ones, which free the next s and p shells. With either they were about 4% too small at O, and 3% too large at H. In four cells of amorphous InGaZnO₄, semicore potentials raised In's by 10%, Ga's by 9% and Zn's by 4%. No value here is corrected for that. In five defects' cells with the usual potentials, a cutoff of 600 eV or four k-points moved an element's in r²SCAN by under 1% on average. No larger cell was tried, and no second code has repeated a film. Against seven measured couplings of Zn, Ga and O in crystalline oxides and hydroxides, r²SCAN's median miss was 20%, which misses our bar of 15%, LAK's 20% and HSE06's 18%. r²SCAN's were 20 to 26% too small at three Ga, 43% at the one Zn, and up to 17% too large at three O. With semicore potentials, which we tried afterwards, its median miss was 18%. We found none at In or H, or in a film. Sites with no such form, which can be most of them, give no value. Two sites that lead to one form count once, and a quantity is over those that have it in all its methods. The methods share their atoms, so they can agree on a difference that is only the sample's scatter."], "members": [{"member": "cooled at 3 K/ps", "note": "Over 11 values, with a standard error of about 6.2. In 7, the form leaves a lasting rearrangement of the film. In 7, the form lies over another that a wider search found at its site. In 1, the form relaxes to another structure in HSE06."}, {"member": "cooled at 10 K/ps", "note": "Over 11 values, with a standard error of about 6.5. In 5, the form leaves a lasting rearrangement of the film. In 1, the form lies over another that a wider search found at its site.", "r²SCAN": 31.6, "LAK": 31.6, "HSE06": 32.8}, {"member": "cooled at 270 K/ps", "note": "Over 8 values, with a standard error of about 4.5. In 5, the form leaves a lasting rearrangement of the film. In 1, the form lies over another that a wider search found at its site.", "r²SCAN": 35.6, "LAK": 35.6, "HSE06": 36.9}]}]}